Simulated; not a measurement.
{"formula": "V2CAs", "space_group": "P6_3/mmc", "property": "relaxed structure and ground state", "method": {"name": "r²SCAN0", "program": "dft", "in_general": "The crystal is relaxed with density functional theory in a plane-wave PAW code, using r²SCAN0, a hybrid of r²SCAN with a quarter of exact exchange, with spin. DFT starts from a learned potential's guess (PET-MAD or PET-OMat) where that lies near the starting structure, and from the starting structure too where the guess goes far. A few collinear magnetic orders are tried wherever a moment survives, and the relaxation keeps the starting symmetry unless such an order lowers it. All this is at 0 K, for perfectly ordered crystals, without zero-point energy, spin–orbit coupling, a Hubbard U or long-range dispersion forces. Here r²SCAN relaxes each crystal first and searches its magnetic orders. r²SCAN0 then relaxes it again on a coarser k-mesh, and its energy is corrected to the usual mesh by the change that r²SCAN shows between the two. In HSE06, where we tested it, that leaves an error of about 2 meV per atom in an insulator, and up to 20 in a metal. Where both functionals give a crystal no moments and a gap of over 0.15 eV, and r²SCAN shows that the coarser mesh displaces its structure, that is corrected in the same way."}, "notes": ["r²SCAN0 began from r²SCAN's result, and ran on a coarser k-mesh. Its energy is corrected to the usual mesh by the change that r²SCAN shows between the two, which in a metal leaves it uncertain by 5 to 20 meV per atom."], "structure": {"cell": {"a": 3.082, "c": 11.072}, "sites": [["V", "4f", "1/3", "2/3", 0.5923], ["C", "2a", 0, 0, 0], ["As", "2c", "1/3", "2/3", 0.25]], "relaxed_in": "r²SCAN0", "starting_structure": "a calculated one from the Materials Project", "before_relaxation": {"space_group": "P6_3/mmc", "cell": {"a": 3.114, "c": 11.252}, "sites": [["V", "4f", "1/3", "2/3", 0.5919], ["C", "2a", 0, 0, 0], ["As", "2c", "1/3", "2/3", 0.25]]}}, "values": {"volume_Å3_per_atom": 11.39, "density_g_per_cm3": 6.88, "formation_energy_eV_per_atom": -0.638, "band_gap_eV": 0.0, "magnetic_order": "none"}, "notes_on_the_results": {"notes": ["Relaxed V₂CAs: space group P6_3/mmc, 8 atoms in the primitive cell, 11.39 Å³ per atom, 6.88 g/cm³", "Neighbours: V has 3 C at 2.05 Å, 3 As at 2.49 Å and 9 V (3 at 2.71 and 6 at 3.08 Å) [VC₃As₃ octahedron, angles 76 to 97°]. C has 6 V at 2.05 Å. As has 6 V at 2.49 Å.", "Formation energy: −0.638 eV per atom, from bcc V (space group Im-3m, ferromagnetic in the lowest state that our search found in r²SCAN0, unlike the real metal), graphite (space group P6_3/mmc) and grey As (space group R-3m).", "Magnetism: no moments. No lower state with moments came from a search in r²SCAN, or from a start with high spins in r²SCAN0.", "r²SCAN had relaxed the crystal to 11.77 Å³ per atom.", "Band gap (r²SCAN0): none, so it is a metal."]}, "run_times": {"this_calculation": ["r²SCAN single point, 12 runs (8 atoms): from 4 s (192 k-points) to 13 s (484 k-points, spin-polarised, light settings) on 4 vCPUs (AMD EPYC), summing to 93 s.", "r²SCAN single point, 2 runs (16 atoms, 288 k-points, spin-polarised, light settings): 10 to 12 s each on 16 vCPUs (AMD EPYC).", "r²SCAN relaxation (8 atoms, 576 k-points, 5 steps): 10 s on 4 vCPUs (AMD EPYC).", "r²SCAN0 single point, 3 runs (8 atoms, 192 k-points): from 34 s to 4.4 min (spin-polarised) on 16 vCPUs (AMD EPYC), summing to 6.5 min.", "r²SCAN0 relaxation (8 atoms, 192 k-points, 5 steps): 1.9 min on 16 vCPUs (AMD EPYC).", "Together these used 2.4 vCPU-hours."]}}